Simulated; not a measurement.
{"formula": "LaGaO3", "space_group": "Imma", "property": "spin–orbit splittings at the band edges", "method": {"name": "r²SCAN with spin–orbit coupling", "program": "dft", "known_error": "In our tests on 11 semiconductors with no atom heavier than tellurium, r²SCAN's split-off energies were typically 5% under the measured ones (in Carrier and Wei, arXiv:cond-mat/0403409), while its gaps are usually too narrow, and its spin splittings have had only one test against measurement (Sakano et al., arXiv:1205.3005)."}, "notes": ["The bands, and so the gap, were made self-consistent with spin–orbit coupling, with no atom moved.", "The crystal has an inversion, which with time reversal keeps every level twofold, so no band's spins are split.", "Coordinates of k are in the reciprocal axes of the conventional cell.", "The remaining notes are on the crystal's structure and ground state.", "A measured crystal that otherwise matches it is reported with a distortion to a lower symmetry, which the calculated one lacks.", "The gap in r²SCAN is typically 20 to 30% too narrow, by our tests."], "values": {"r²SCAN_gap_without_the_coupling_eV": 4.19, "r²SCAN_gap_with_the_coupling_eV": 4.19, "valence_top_at": "zone-boundary point k = (0.5, 0, 0.5)", "conduction_bottom_at": "Γ", "valence_spin_splitting_meV": 0, "valence_spin_splitting_coefficient_α_eV_Å": 0, "conduction_spin_splitting_meV": 0, "conduction_spin_splitting_coefficient_α_eV_Å": 0}, "measured": ["Measured on LaGaO3 (Pnma): band gap 4.4 eV."], "structure": {"cell": {"a": 5.487, "b": 7.759, "c": 5.539}, "sites": [["La", "4e", 0, 0.25, 0.4943], ["Ga", "4a", 0, 0, 0], ["O", "4e", 0, 0.25, 0.9273], ["O", "8g", 0.25, 0.0394, 0.25]], "relaxed_in": "r²SCAN", "starting_structure": "a calculated one from the Materials Project"}, "ground_state": {"method": "r²SCAN", "program": "dft", "energy_above_hull_meV_per_atom": 0, "magnetic_order": "none"}, "notes_on_the_results": {"notes": ["Without the coupling, neither edge is a threefold level that lies clear of the other bands, so no split-off energy is given."]}, "run_times": {"this_property": ["r²SCAN+SOC single point with band energies (10 atoms, 72 k-points, with a search for the band edges over many further k-points): 12 s on 16 vCPUs (AMD EPYC)."]}}